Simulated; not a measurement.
{"formula": "Sr3Al3Ge2SbO14", "space_group": "P321", "property": "quasiparticle band gap", "method": {"name": "G₀W₀ from r²SCAN, without phonons or spin–orbit coupling, but for the values that name the coupling", "program": "dft", "known_error": "In our tests on 25 oxides such as SnO₂, CaO and LaAlO₃, G₀W₀ from r²SCAN missed 12 measured band gaps by 0.4 eV on average, either way, and lay 0.3 above 13 edges of absorption."}, "notes": ["For the gap with spin–orbit coupling, each band edge is moved as the coupling moves it in r²SCAN.", "Excitons absorb light below this gap: by some tens of meV in a covalent semiconductor, by up to several tenths of an eV in an oxide, and by 1 to 4 eV where molecular ions or separate groups, such as NO₂⁻ or VO₄³⁻, hold them.", "The DFT code gives the quasiparticle levels, and our own scripts extrapolate them in plane waves and k-points and interpolate them onto a denser mesh of k-points.", "Coordinates of k are in the reciprocal axes of the conventional cell."], "structure": {"cell": {"a": 8.311, "c": 5.051}, "sites": [["Sr", "3e", 0.4259, 0, 0], ["Al", "3f", 0.7512, 0, 0.5], ["Ge", "2d", "1/3", "2/3", 0.4771], ["Sb", "1a", 0, 0, 0], ["O", "2d", "1/3", "2/3", 0.8167], ["O", "6g", 0.0968, 0.2195, 0.7633], ["O", "6g", 0.1586, 0.6998, 0.334]], "relaxed_in": "r²SCAN", "starting_structure": "a calculated one from the Materials Cloud three-dimensional crystals database, as copied in the data set Massive Atomic Diversity"}, "values": {"band_gap_eV": 6.58, "gap_type": "indirect, but nearly direct", "valence_top_at": "near k = (0, 0, 0.33)", "conduction_bottom_at": "Γ", "least_direct_gap_eV": 6.64, "least_direct_gap_at": "Γ", "numerical_error_eV": 0.08, "quasiparticle_weight_at_valence_top": 0.79, "quasiparticle_weight_at_conduction_bottom": 0.85, "gap_between_the_same_states_in_r²SCAN_eV": 4.36, "gap_between_the_same_states_with_bare_exchange_eV": 14.0, "band_gap_with_spin_orbit_eV": 6.58, "least_direct_gap_with_spin_orbit_eV": 6.64}, "ground_state": {"method": "r²SCAN", "program": "dft", "energy_above_hull_meV_per_atom": 0, "band_gap_eV": 4.36, "band_gap_with_spin_orbit_eV": 4.36, "magnetic_order": "none"}, "notes_on_the_results": {"notes": ["On 18 k-points, with the screening and the empty bands cut off at 100 eV, G₀W₀'s gap is an unconverged 6.17 eV. Extrapolating the mesh, from 9 and 18 points, changes that by 0.00 eV. Extrapolating the basis, by runs with harder PAW files and cutoffs of up to 260 eV on a coarser mesh, and by a remainder that is fitted to higher cutoffs in small cells, changes it by +0.41 eV. An edge lies between the mesh's points, where the correction is interpolated. The numerical error is about ±0.08 eV, mostly from the basis.", "Spin–orbit coupling changes r²SCAN's gap by under 0.02 eV."]}, "run_times": {"this_property": ["G₀W₀@r²SCAN quasiparticle energies with their ground state, 4 runs (23 atoms): from 17 s (2 k-points, 769 bands, 100 eV screening cutoff) to 76 s (2 k-points, 1,552 bands, 165 eV screening cutoff) on 4 vCPUs (AMD EPYC), summing to 2.9 min.", "G₀W₀@r²SCAN quasiparticle energies with their ground state, 2 runs (23 atoms): 31 s (18 k-points, 769 bands, 100 eV screening cutoff) and 79 s (2 k-points, 2,975 bands, 260 eV screening cutoff) on 16 vCPUs (AMD EPYC).", "r²SCAN single point with band energies, 2 runs (23 atoms, 36 k-points): 18 s (bands at 5 k-points) and 18 s (bands at 1 k-point) on 4 vCPUs (AMD EPYC).", "r²SCAN+SOC single point with band energies (23 atoms, 36 k-points, with a search for the band edges over many further k-points): 37 s on 16 vCPUs (AMD EPYC).", "Together these used 53 vCPU-minutes."]}}